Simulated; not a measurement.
{"formula": "Ho5Pd2In4", "space_group": "Pbam", "property": "electric field gradients and quadrupole couplings", "method": {"name": "r²SCAN", "program": "our DFT code", "known_error": "In our tests on 74 crystals, 83 quadrupole couplings of various elements lay typically 10% from the measured ones, and within 25% four times in five, though small ones can be far off."}, "notes": ["The gradients are for atoms at rest. Vzz is the tensor's principal value of largest size. A coupling is the size of eQVzz/h, for the isotope's tabulated quadrupole moment Q (Stone, IAEA, INDC(NDS)-0833, 2021). A site's number counts its element's sites in the structure's order.", "Spin–orbit coupling is left out, which can move the gradients at and beside In. In our tests it moved some heavy elements' by next to nothing, and Bi's in Bi₂Se₃ by over half.", "The gradient at Pd is what is left of large parts that cancel. In our repeats of gradients over 0.3 × 10²¹ V/m² that passed our other checks, our DFT code's and VASP's sizes differed by over a quarter at 3 of 36 sites of Pd and 12 of 55 of Pt.", "In our tests on five metals of lanthanides with 4f in the core, each relaxed in both codes, our DFT code's and VASP's gradients at atoms other than the lanthanide and Pt differed by up to a quarter, and small ones and their asymmetries by more.", "Any hyperfine field from the 4f moments of Ho is left out.", "The remaining notes are on the crystal's structure and ground state.", "Ho is calculated as trivalent, with its 4f electrons held in the core, so their moment and levels are left out. Its PAW file is pslibrary's, regenerated with an added f projector that was set by agreement with VASP."], "caution": "Some of these results are doubtful; see the notes after them.", "values": {"sites": {"Ho1": {"Vzz_1e21_V_per_m2": null}, "Ho2": {"Vzz_1e21_V_per_m2": null}, "Ho3": {"Vzz_1e21_V_per_m2": null}, "Pd": {"Vzz_1e21_V_per_m2": 12.3, "asymmetry": 0.42, "isotope": "105Pd", "quadrupole_coupling_size_MHz": 196, "highest_NQR_line_MHz": 56.8}, "In1": {"Vzz_1e21_V_per_m2": -9.86, "asymmetry": 0.43, "Vzz_axis": "towards a neighbouring Pd", "isotope": "115In", "quadrupole_coupling_size_MHz": 184, "highest_NQR_line_MHz": 30.2}, "In2": {"Vzz_1e21_V_per_m2": -9.41, "asymmetry": 0.39, "Vzz_axis": "towards a neighbouring Pd", "isotope": "115In", "quadrupole_coupling_size_MHz": 176, "highest_NQR_line_MHz": 28.9}}}, "structure": {"cell": {"a": 7.995, "b": 18.093, "c": 3.616}, "sites": [["Ho", "2a", 0, 0, 0], ["Ho", "4g", 0.1176, 0.4169, 0], ["Ho", "4g", 0.2438, 0.2198, 0], ["Pd", "4h", 0.0276, 0.3045, 0.5], ["In", "4h", 0.0761, 0.8504, 0.5], ["In", "4h", 0.2093, 0.5684, 0.5]], "relaxed_in": "r²SCAN", "starting_structure": "a calculated one from the Materials Project"}, "ground_state": {"method": "r²SCAN", "program": "our DFT code", "energy_above_hull_meV_per_atom": 0, "magnetic_order_without_4f_moments": "none"}, "notes_on_the_results": {"notes": ["In 10²¹ V/m², Vzz comes out as +4.24 (asymmetry 0.84) at Ho1, +4.67 (asymmetry 0.07) at Ho2 and +12.9 (asymmetry 0.28) at Ho3. That isn't given as a value, since the 4f electrons are frozen as a round shell, which leaves out their own gradient.", "By Löwdin's projections, In1's p orbital along the axis of Vzz holds 0.91 electrons, and the two across it 0.75 each on average; In2's p orbital along the axis of Vzz holds 0.91 electrons, and the two across it 0.76 each on average. These counts move charge from anions to cations, so they compare only between sites with like neighbours, and to about 0.03 electron. In our tests an imbalance of under 0.2 electron followed the gradient poorly.", "At Pd, a coarser mesh of k-points may change the gradient by up to a quarter, or by 0.04 × 10²¹ V/m² where it is small.", "Where the asymmetry is near 1, Vzz's sign and axis say little."]}, "run_times": {"this_property": ["Our DFT code, r²SCAN single point with electric field gradients, 2 runs (22 atoms): 32 s (180 k-points) and 53 s (360 k-points) on 16 vCPUs (AMD EPYC).", "Our DFT code, r²SCAN single point (22 atoms, 180 k-points): 48 s on 16 vCPUs (AMD EPYC).", "Together these used 35 vCPU-minutes."]}}